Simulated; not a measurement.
{"formula": "C3H5F5O2S", "space_group": "P2_1/c", "property": "Bader charges", "method": {"name": "r²SCAN+rVV10, with Bader's analysis of the density", "program": "our DFT code", "known_error": "In our tests on over 100 crystals, our DFT code's and VASP's mean charges of an element differed by 0.01 e in the median, and by about 0.3 e at most, in perchlorates, where our DFT code's match a calculation with all the electrons."}, "notes": ["Sites are numbered by element in the order of the structure's list, and are given only where an element's atoms differ by 0.05 e or more.", "A Bader charge is not an oxidation state: in a salt it's usually smaller, and in an alloy it also counts how the atoms share the space.", "Our own script averages the atoms' charges, and gives any maximum of the density on a bond between two like atoms of a non-metal or metalloid to those atoms.", "The remaining notes are on the crystal's structure and ground state.", "In a crystal of molecules, the gap in r²SCAN+rVV10 was typically 35 to 45% narrower than by G₀W₀ in our tests."], "values": {"mean_charges_e": {"C": 0.54, "H": 0.22, "O": -1.23, "S": 3.22, "F": -0.69}, "charges_of_unlike_sites_e": {"C1": 1.69, "C2": -0.08, "C3": 0.01, "H1": 0.13, "H2": 0.1, "H3": 0.12, "H4": 0.65, "H5": 0.1}, "mean_basin_volumes_Å3": {"C": 7.2, "H": 4.7, "O": 15.8, "S": 4.3, "F": 13.8}}, "structure": {"cell": {"a": 5.507, "b": 12.293, "c": 9.683, "beta": 113.55}, "sites": [["C", "4e", 0.1386, 0.0656, 0.3691], ["C", "4e", 0.175, 0.2348, 0.2287], ["C", "4e", 0.2337, 0.1147, 0.2576], ["H", "4e", -0.0161, 0.2432, 0.729], ["H", "4e", 0.1278, 0.0719, 0.1511], ["H", "4e", 0.1826, 0.2408, 0.6227], ["H", "4e", 0.1335, 0.5643, 0.9734], ["H", "4e", 0.4421, 0.095, 0.2888], ["O", "4e", 0.0052, 0.6149, 0.0826], ["O", "4e", 0.2156, 0.5351, 0.9046], ["S", "4e", 0.4154, 0.1751, 0.8664], ["F", "4e", 0.2034, 0.1286, 0.928], ["F", "4e", 0.3424, 0.0767, 0.747], ["F", "4e", 0.3706, 0.5952, 0.5156], ["F", "4e", 0.3549, 0.7135, 0.6841], ["F", "4e", 0.4928, 0.7353, 0.001]], "relaxed_in": "r²SCAN+rVV10", "starting_structure": "a measured one from the Crystallography Open Database"}, "ground_state": {"method": "r²SCAN+rVV10", "program": "our DFT code", "energy_above_hull_meV_per_atom": 250, "magnetic_order": "none"}, "notes_on_the_results": {"notes": ["The remaining notes are on the crystal's structure and ground state.", "Its volume ends 12% smaller than in the measured structure from which it began. The calculation leaves out thermal and zero-point expansion."]}, "run_times": {"this_property": ["Our DFT code, r²SCAN+rVV10 single point with Bader charges (64 atoms, 72 k-points): 44 s on 16 vCPUs (AMD EPYC)."]}}